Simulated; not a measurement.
{"formula": "Ca2Zn3Al6", "space_group": "P-62m", "property": "electric field gradients and quadrupole couplings", "method": {"name": "r²SCAN", "program": "dft", "known_error": "In our tests on 74 crystals, 83 quadrupole couplings of various elements lay typically 10% from the measured ones, and within 25% four times in five, though small ones can be far off."}, "notes": ["The gradients are for atoms at rest. Vzz is the tensor's principal value of largest size. A coupling is the size of eQVzz/h, for the isotope's tabulated quadrupole moment Q (Stone, IAEA, INDC(NDS)-0833, 2021). A site's number counts its element's sites in the structure's order."], "caution": "Some of these results are doubtful; see the notes after them.", "values": {"sites": {"Ca": {"Vzz_1e21_V_per_m2": -0.45, "asymmetry": 0.0, "isotope": "43Ca", "quadrupole_coupling_size_MHz": 0.442, "highest_NQR_line_MHz": 0.095}, "Zn": {"Vzz_1e21_V_per_m2": 2.51, "asymmetry": 0.56, "isotope": "67Zn", "quadrupole_coupling_size_MHz": 7.41, "highest_NQR_line_MHz": 2.11}, "Al1": {"Vzz_1e21_V_per_m2": 1.51, "asymmetry": 0.66, "Vzz_axis": "at right angles to c", "isotope": "27Al", "quadrupole_coupling_size_MHz": 5.34, "highest_NQR_line_MHz": 1.49}, "Al2": {"Vzz_1e21_V_per_m2": 1.87, "asymmetry": 0.36, "Vzz_axis": "along c", "isotope": "27Al", "quadrupole_coupling_size_MHz": 6.61, "highest_NQR_line_MHz": 1.94}}}, "structure": {"cell": {"a": 7.712, "c": 4.19}, "sites": [["Ca", "2c", "1/3", "2/3", 0], ["Zn", "3g", 0.375, 0, 0.5], ["Al", "3f", 0.1961, 0, 0], ["Al", "3g", 0.7044, 0, 0.5]], "relaxed_in": "r²SCAN", "starting_structure": "a calculated one from the Alexandria database"}, "ground_state": {"method": "r²SCAN", "program": "dft", "energy_above_hull_meV_per_atom": 25, "magnetic_order": "none"}, "notes_on_the_results": {"notes": ["By Löwdin's projections, Al1's p orbital along the axis of Vzz holds 0.75 electrons, and the two across it 0.91 each on average; Al2's p orbital along the axis of Vzz holds 0.68 electrons, and the two across it 0.94 each on average. These counts move charge from anions to cations, so they compare only between sites with like neighbours, and to about 0.03 electron. In our tests such counts followed large changes of a gradient, but not always those of about 10%.", "At Ca and Zn, a coarser mesh of k-points may change the gradient by up to a quarter, or by 0.04 × 10²¹ V/m² where it is small."]}, "run_times": {"this_property": ["r²SCAN single point with electric field gradients (11 atoms, 1,215 k-points): 11 s on 16 vCPUs (AMD EPYC).", "r²SCAN single point with electric field gradients (11 atoms, 588 k-points): 17 s on 4 vCPUs (AMD EPYC).", "r²SCAN single point (11 atoms, 588 k-points): 24 s on 4 vCPUs (AMD EPYC).", "Together these used 5.7 vCPU-minutes."]}}